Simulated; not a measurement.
{"formula": "MgGa4O7", "space_group": "C2/c", "property": "point defect", "of": {"defect": "Mg on Ga's site", "site": ["Ga", "8f", 0.1212, 0.4359, 0.7133]}, "method": {"name": "DD-RSH-CAM supercell at one k-point, with the atoms held where r²SCAN left them after a search in PBEsol, and corrected for its size", "program": "VASP 6.6.1, with our DFT code for the band gap and the permittivities, and pydefect 0.10.1 for the correction"}, "notes": ["Charges from +1 to −1 were calculated, in a supercell of 96 atoms whose images lie 10.4 Å apart. There, at one mean-value k-point, away from Γ, VASP relaxed eleven defect structures with PBEsol, and then, with r²SCAN, the best at each charge that the defect held. A relaxation stops, often at its first step in the second functional, once it is predicted to gain under 4 meV more in the first or 8 meV in the second, and that gain is counted. One that runs out of steps may have up to 50 meV left. The size correction (after Kumagai and Oba) uses a static permittivity of 6 to 26 by axis. Of two sites it is on the one that is lowest at a charge of −1, by 0.28 eV in PBEsol. Its other charges were started only there, and on another site its levels may differ.", "VASP then ran DD-RSH-CAM on four of the defect's structures and on the perfect cell, with the atoms held. Those are the states that were stable in r²SCAN or might become so, and the hybrid hasn't tested any other charge. The valence-band top is the perfect cell's highest level, moved by r²SCAN's step from its k-point to the true top, and the gap of 6.5 eV is DD-RSH-CAM's by our DFT code. DD-RSH-CAM's share of exact exchange falls from 100% at short range to 31% at long range, which is the inverse of the crystal's electronic permittivity, and is half way between at 0.3 Å.", "This Mg has no valence electron left to give once the defect's charge is −1, so at +1 the further holes are on the host's atoms. Only the nearest neighbours are listed, so longer bonds may be left out.", "The remaining notes are on the crystal's structure and ground state.", "The gap in r²SCAN is typically 20 to 30% too narrow, by our tests."], "caution": "Some of these results are doubtful; see the notes after them.", "structure": {"cell": {"a": 12.581, "b": 8.856, "c": 5.471, "beta": 104.97}, "sites": [["Mg", "4e", 0, 0.2194, 0.25], ["Ga", "8f", 0.1212, 0.4359, 0.7133], ["Ga", "8f", 0.1465, 0.0836, 0.8319], ["O", "4e", 0, 0.4541, 0.25], ["O", "8f", 0.1014, 0.2414, 0.6141], ["O", "8f", 0.1053, 0.0849, 0.1302], ["O", "8f", 0.1994, 0.4364, 0.0553]], "relaxed_in": "r²SCAN", "starting_structure": "a guess, made by putting other elements into another crystal's structure, and relaxing or resizing it with learned potentials"}, "values": {"host_band_gap_eV": 6.49, "stable_charges": [1, 0, -1], "transition_levels": [{"charges": "+1/0", "above_valence_band_eV": 1.95, "below_conduction_band_eV": 4.54}, {"charges": "0/-1", "above_valence_band_eV": 2.89, "below_conduction_band_eV": 3.6}]}, "ground_state": {"method": "r²SCAN", "program": "our DFT code", "energy_above_hull_meV_per_atom": 41, "magnetic_order": "none"}, "notes_on_the_results": {"notes": ["As the Fermi level rises through the gap, the defect's charge goes from +1 to 0, then −1. (+1/0) lies 1.95 eV above the valence-band top and 4.54 eV below the conduction-band bottom. (0/−1) lies 2.89 eV above the valence-band top and 3.60 eV below the conduction-band bottom.", "Counting from the valence-band top, the study from r²SCAN's energies, in HSE06's gap of 4.5 eV, has (+1/0) unsettled at 0.04 eV; (0/−1) at 1.70 eV. That puts (0/−1) 2.81 eV below HSE06's conduction-band bottom. That study's energy at a charge of 0 isn't plain r²SCAN's, whose self-interaction tends to spread a carrier. The trapped hole's energy is taken from its orbital, as calculated in the same structure without that carrier.", "At a charge of −1, it has 4 O at 1.88 to 1.96 Å, where Ga had 4 O at 1.80 to 1.88 Å. At a charge of 0, with one unpaired electron and 91% of the atoms' spin on one O, it has 4 O at 1.91 to 1.99 Å, where Ga had 4 O at 1.80 to 1.88 Å. At a charge of +1, it has 4 O at 1.87 to 2.01 Å, where Ga had 4 O at 1.80 to 1.88 Å (of which 1 O is now 2.31 Å away), and lies 0.5 Å off the site, and one O atom has moved 1.3 Å off its site, and two O have formed a bond of 1.51 Å.", "At a charge of +1, DD-RSH-CAM leaves a force of 1.6 eV/Å, net of any in the perfect cell, on an atom, so that state might gain up to some tenths of an eV by relaxing. With self-interaction taken out, the study in r²SCAN traps a hole 1.70 eV from the valence-band top, at a charge of 0. Methods can differ by half an eV or more on such a carrier, even on one structure.", "In the study in r²SCAN, the last hole at a charge of +1 is bound hardly more deeply, if at all, than one that traps itself in the perfect crystal, which gains 0.90 eV with its self-interaction avoided. So it may belong or pass to the host, and that charge may not be stable. In our tests on nine oxides of Zn, Cd or main-group metals, DD-RSH-CAM's gap was always wider than the measured one, by 0.7 eV on average. So this gap may be too wide, and levels may lie nearer one edge or both than is given."], "on_the_method": {"known_error": "This sort of defect wasn't checked systematically, but donors' levels deeper than 0.1 eV were 0.4 eV from measured ones on average, and anion vacancies' 0.2 eV."}}, "run_times": {"this_property": ["Our DFT code, r²SCAN DFPT permittivity and Born charges with their ground state (24 atoms, 36 k-points, further k-points of its own for the field's response): 33 s on 16 vCPUs (AMD EPYC).", "Our DFT code, RPA@r²SCAN dielectric matrix at one q-point with its ground state (24 atoms, 2 k-points, 1,228 empty bands, 150 eV screening cutoff): 51 s on 16 vCPUs (Intel Xeon).", "Our DFT code, DD-RSH-CAM single point (24 atoms, 30 k-points): 2.0 min on 16 vCPUs (Intel Xeon).", "Our DFT code, DD-RSH-CAM's screened stand-in single point with band energies (24 atoms, 30 k-points, bands at 2 k-points): 2.7 min on 16 vCPUs (Intel Xeon).", "Our DFT code, r²SCAN single point (24 atoms, 36 k-points): 10 s on 4 vCPUs (Intel Xeon).", "Our DFT code, HSE06 single point with band energies (24 atoms, 30 k-points, bands at 2 k-points): 93 s on 16 vCPUs (Intel Xeon).", "Our DFT code, r²SCAN single point with band energies (24 atoms, 64 k-points, bands at 4 k-points): 21 s on 4 vCPUs (Intel Xeon).", "Our DFT code, r²SCAN DFPT Γ-point phonons, permittivity and Born charges with their ground state (24 atoms, 36 k-points, further k-points of its own for the field's response): 65 s on 16 vCPUs (AMD EPYC).", "pydefect, finite-size charge corrections, 19 runs: 2 to 6 s each on 4 vCPUs, summing to 68 s.", "Its runs, timed or not, include those on the perfect crystal, and the semilocal search for the defect's structures."]}}